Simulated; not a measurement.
{"series": "On δ-ZnCl₂(100), one Zn atom takes one OCH₃ after another", "what_changes": "their number", "about": "These values are gathered from the members' own records, and the series may have further members that aren't given here. A pair of members is compared in the methods that have both. The methods disagree on it if two put it in opposite orders, each by more than any stated margin, and it's otherwise too close to tell if one is within that margin. Signs are counted likewise. A percentage is null where the mean size is within the margin. Agreement between methods doesn't show that they're right.", "quantities": [{"quantity": "the energy to take up the last ligand from its acid, in eV", "methods_and_checks": ["A model of a step in thermal atomic layer etching. Materials and reagents are varied systematically, so this pair needn't be a known or workable etch. Each value is the energy of its equation's right side less the left, so a large positive one is a very unfavourable step. What isn't in square brackets is a gas. Each gas is the one written molecule, though some would condense or form dimers, as those of Al and Ga do strongly. Plane-wave PAW DFT, with no zero-point terms. Learned potentials proposed the structures, r²SCAN+rVV10 converged them, and any other method is a single point on those. RPBE has no dispersion term, so can put a state that dispersion binds, as it does a large adsorbed molecule, far too high. This sort missed our check against the temperatures at which chlorosilanes and TiCl₄ begin to etch fluoride powders, which tests only an order. Over 17 cases, the energy of an atom's whole removal from one flat face in r²SCAN+rVV10 put 28 of 38 like pairs (74%) in the measured order, where the mark was 75% and chance gives 50%. Those cases rest on seven slabs, and no other ligand or sort of surface was tested. With two or more ligands on the atom, one search alone can miss a far lower form. "], "members": [{"member": "1", "note": "[surface] + CH₃OH → [Zn with 1 OCH₃] + HCl.", "r²SCAN+rVV10": 0.57, "HSE06-D3(BJ)": 0.69, "rev-vdW-DF2": 0.57, "RPBE": 0.75, "ωB97M-V": 0.58}, {"member": "2", "note": "[Zn with 1 OCH₃] + CH₃OH → [Zn with 2 OCH₃] + HCl.", "r²SCAN+rVV10": 0.6, "HSE06-D3(BJ)": 0.67, "rev-vdW-DF2": 0.54, "RPBE": 0.7, "ωB97M-V": 0.56}], "agreement": {"margin": 0.03, "all methods but RPBE": {"on_each_member's_sign": {"agree": 2, "disagree": 0}, "on_each_pair's_order": {"agree": 0, "disagree": 0, "too_close_to_tell": 1}}, "all methods": {"on_each_member's_sign": {"agree": 2, "disagree": 0}, "on_each_pair's_order": {"agree": 0, "disagree": 0, "too_close_to_tell": 1}}, "HSE06-D3(BJ) against r²SCAN+rVV10": {"on_each_member's_sign": {"agree": 2, "disagree": 0}, "on_each_pair's_order": {"agree": 0, "disagree": 0, "too_close_to_tell": 1}, "mean_difference": 0.095, "mean_absolute_difference_as_percent_of_the_mean_size": 16.2, "mean_absolute_difference_in_changes_between_members_as_percent_of_their_mean_size": 166.7}, "rev-vdW-DF2 against r²SCAN+rVV10": {"on_each_member's_sign": {"agree": 2, "disagree": 0}, "on_each_pair's_order": {"agree": 0, "disagree": 0, "too_close_to_tell": 1}, "mean_difference": -0.03, "mean_absolute_difference_as_percent_of_the_mean_size": 5.1, "mean_absolute_difference_in_changes_between_members_as_percent_of_their_mean_size": 200.0}, "ωB97M-V against r²SCAN+rVV10": {"on_each_member's_sign": {"agree": 2, "disagree": 0}, "on_each_pair's_order": {"agree": 0, "disagree": 0, "too_close_to_tell": 1}, "mean_difference": -0.015, "mean_absolute_difference_as_percent_of_the_mean_size": 4.3, "mean_absolute_difference_in_changes_between_members_as_percent_of_their_mean_size": 166.7}, "RPBE against r²SCAN+rVV10": {"on_each_member's_sign": {"agree": 2, "disagree": 0}, "on_each_pair's_order": {"agree": 0, "disagree": 0, "too_close_to_tell": 1}, "mean_difference": 0.14, "mean_absolute_difference_as_percent_of_the_mean_size": 23.9, "mean_absolute_difference_in_changes_between_members_as_percent_of_their_mean_size": 266.7}}}, {"quantity": "the energy for the atom to leave with its ligands, in eV", "methods_and_checks": ["A model of a step in thermal atomic layer etching. Materials and reagents are varied systematically, so this pair needn't be a known or workable etch. Each value is the energy of its equation's right side less the left, so a large positive one is a very unfavourable step. What isn't in square brackets is a gas. Each gas is the one written molecule, though some would condense or form dimers, as those of Al and Ga do strongly. Plane-wave PAW DFT, with no zero-point terms. Learned potentials proposed the structures, r²SCAN+rVV10 converged them, and any other method is a single point on those. RPBE has no dispersion term, so can put a state that dispersion binds, as it does a large adsorbed molecule, far too high. This sort missed our check against the temperatures at which chlorosilanes and TiCl₄ begin to etch fluoride powders, which tests only an order. Over 17 cases, the energy of an atom's whole removal from one flat face in r²SCAN+rVV10 put 28 of 38 like pairs (74%) in the measured order, where the mark was 75% and chance gives 50%. Those cases rest on seven slabs, and no other ligand or sort of surface was tested. With two or more ligands on the atom, one search alone can miss a far lower form. "], "members": [{"member": "1", "note": "[Zn with 1 OCH₃] → [vacancy] + ZnCl(OCH₃). In r²SCAN+rVV10 the vacancy can heal by 0.8 eV.", "r²SCAN+rVV10": 3.05, "HSE06-D3(BJ)": 3.04, "rev-vdW-DF2": 2.6, "RPBE": 1.43, "ωB97M-V": 3.02}, {"member": "2", "note": "[Zn with 2 OCH₃] → [vacancy] + Zn(OCH₃)₂. In r²SCAN+rVV10 the vacancy can heal by 0.8 eV.", "r²SCAN+rVV10": 3.51, "HSE06-D3(BJ)": 3.49, "rev-vdW-DF2": 3.03, "RPBE": 1.77, "ωB97M-V": 3.56}], "agreement": {"margin": 0.03, "all methods but RPBE": {"on_each_member's_sign": {"agree": 2, "disagree": 0}, "on_each_pair's_order": {"agree": 1, "disagree": 0}}, "all methods": {"on_each_member's_sign": {"agree": 2, "disagree": 0}, "on_each_pair's_order": {"agree": 1, "disagree": 0}}, "HSE06-D3(BJ) against r²SCAN+rVV10": {"on_each_member's_sign": {"agree": 2, "disagree": 0}, "on_each_pair's_order": {"agree": 1, "disagree": 0}, "mean_difference": -0.015, "mean_absolute_difference_as_percent_of_the_mean_size": 0.5, "mean_absolute_difference_in_changes_between_members_as_percent_of_their_mean_size": 2.2}, "rev-vdW-DF2 against r²SCAN+rVV10": {"on_each_member's_sign": {"agree": 2, "disagree": 0}, "on_each_pair's_order": {"agree": 1, "disagree": 0}, "mean_difference": -0.465, "mean_absolute_difference_as_percent_of_the_mean_size": 14.2, "mean_absolute_difference_in_changes_between_members_as_percent_of_their_mean_size": 6.5}, "ωB97M-V against r²SCAN+rVV10": {"on_each_member's_sign": {"agree": 2, "disagree": 0}, "on_each_pair's_order": {"agree": 1, "disagree": 0}, "mean_difference": 0.01, "mean_absolute_difference_as_percent_of_the_mean_size": 1.2, "mean_absolute_difference_in_changes_between_members_as_percent_of_their_mean_size": 17.4}, "RPBE against r²SCAN+rVV10": {"on_each_member's_sign": {"agree": 2, "disagree": 0}, "on_each_pair's_order": {"agree": 1, "disagree": 0}, "mean_difference": -1.68, "mean_absolute_difference_as_percent_of_the_mean_size": 51.2, "mean_absolute_difference_in_changes_between_members_as_percent_of_their_mean_size": 26.1}}}, {"quantity": "the energy of the whole removal from this site, in eV", "methods_and_checks": ["A model of a step in thermal atomic layer etching. Materials and reagents are varied systematically, so this pair needn't be a known or workable etch. Each value is the energy of its equation's right side less the left, so a large positive one is a very unfavourable step. What isn't in square brackets is a gas. Each gas is the one written molecule, though some would condense or form dimers, as those of Al and Ga do strongly. Plane-wave PAW DFT, with no zero-point terms. Learned potentials proposed the structures, r²SCAN+rVV10 converged them, and any other method is a single point on those. RPBE has no dispersion term, so can put a state that dispersion binds, as it does a large adsorbed molecule, far too high. This sort missed our check against the temperatures at which chlorosilanes and TiCl₄ begin to etch fluoride powders, which tests only an order. Over 17 cases, the energy of an atom's whole removal from one flat face in r²SCAN+rVV10 put 28 of 38 like pairs (74%) in the measured order, where the mark was 75% and chance gives 50%. Those cases rest on seven slabs, and no other ligand or sort of surface was tested. With two or more ligands on the atom, one search alone can miss a far lower form. "], "members": [{"member": "1", "note": "[surface] + CH₃OH → [vacancy] + ZnCl(OCH₃) + HCl. In r²SCAN+rVV10 the vacancy can heal by 0.8 eV.", "r²SCAN+rVV10": 3.62, "HSE06-D3(BJ)": 3.72, "rev-vdW-DF2": 3.18, "RPBE": 2.18, "ωB97M-V": 3.6}, {"member": "2", "note": "[surface] + 2 CH₃OH → [vacancy] + Zn(OCH₃)₂ + 2 HCl. In r²SCAN+rVV10 the vacancy can heal by 0.8 eV.", "r²SCAN+rVV10": 4.67, "HSE06-D3(BJ)": 4.84, "rev-vdW-DF2": 4.15, "RPBE": 3.22, "ωB97M-V": 4.7}], "agreement": {"margin": 0.03, "all methods but RPBE": {"on_each_member's_sign": {"agree": 2, "disagree": 0}, "on_each_pair's_order": {"agree": 1, "disagree": 0}}, "all methods": {"on_each_member's_sign": {"agree": 2, "disagree": 0}, "on_each_pair's_order": {"agree": 1, "disagree": 0}}, "HSE06-D3(BJ) against r²SCAN+rVV10": {"on_each_member's_sign": {"agree": 2, "disagree": 0}, "on_each_pair's_order": {"agree": 1, "disagree": 0}, "mean_difference": 0.135, "mean_absolute_difference_as_percent_of_the_mean_size": 3.3, "mean_absolute_difference_in_changes_between_members_as_percent_of_their_mean_size": 6.7}, "rev-vdW-DF2 against r²SCAN+rVV10": {"on_each_member's_sign": {"agree": 2, "disagree": 0}, "on_each_pair's_order": {"agree": 1, "disagree": 0}, "mean_difference": -0.48, "mean_absolute_difference_as_percent_of_the_mean_size": 11.6, "mean_absolute_difference_in_changes_between_members_as_percent_of_their_mean_size": 7.6}, "ωB97M-V against r²SCAN+rVV10": {"on_each_member's_sign": {"agree": 2, "disagree": 0}, "on_each_pair's_order": {"agree": 1, "disagree": 0}, "mean_difference": 0.005, "mean_absolute_difference_as_percent_of_the_mean_size": 0.6, "mean_absolute_difference_in_changes_between_members_as_percent_of_their_mean_size": 4.8}, "RPBE against r²SCAN+rVV10": {"on_each_member's_sign": {"agree": 2, "disagree": 0}, "on_each_pair's_order": {"agree": 1, "disagree": 0}, "mean_difference": -1.44, "mean_absolute_difference_as_percent_of_the_mean_size": 34.9, "mean_absolute_difference_in_changes_between_members_as_percent_of_their_mean_size": 1.0}}}, {"quantity": "the energy of the whole removal from the bulk crystal, in eV", "methods_and_checks": ["A model of a step in thermal atomic layer etching. Materials and reagents are varied systematically, so this pair needn't be a known or workable etch. Each value is the energy of its equation's right side less the left, so a large positive one is a very unfavourable step. What isn't in square brackets is a gas. Each gas is the one written molecule, though some would condense or form dimers, as those of Al and Ga do strongly. Plane-wave PAW DFT, with no zero-point terms. Learned potentials proposed the structures, r²SCAN+rVV10 converged them, and any other method is a single point on those. RPBE has no dispersion term, so can put a state that dispersion binds, as it does a large adsorbed molecule, far too high. This sort missed our check against the temperatures at which chlorosilanes and TiCl₄ begin to etch fluoride powders, which tests only an order. Over 17 cases, the energy of an atom's whole removal from one flat face in r²SCAN+rVV10 put 28 of 38 like pairs (74%) in the measured order, where the mark was 75% and chance gives 50%. Those cases rest on seven slabs, and no other ligand or sort of surface was tested. With two or more ligands on the atom, one search alone can miss a far lower form. "], "members": [{"member": "1", "note": "[Zn's share of the crystal] + CH₃OH → ZnCl(OCH₃) + HCl.", "r²SCAN+rVV10": 2.65, "HSE06-D3(BJ)": 2.72, "rev-vdW-DF2": 2.26, "RPBE": 1.46, "ωB97M-V": 2.64}, {"member": "2", "note": "[Zn's share of the crystal] + 2 CH₃OH → Zn(OCH₃)₂ + 2 HCl.", "r²SCAN+rVV10": 3.7, "HSE06-D3(BJ)": 3.84, "rev-vdW-DF2": 3.23, "RPBE": 2.49, "ωB97M-V": 3.74}], "agreement": {"margin": 0.03, "all methods but RPBE": {"on_each_member's_sign": {"agree": 2, "disagree": 0}, "on_each_pair's_order": {"agree": 1, "disagree": 0}}, "all methods": {"on_each_member's_sign": {"agree": 2, "disagree": 0}, "on_each_pair's_order": {"agree": 1, "disagree": 0}}, "HSE06-D3(BJ) against r²SCAN+rVV10": {"on_each_member's_sign": {"agree": 2, "disagree": 0}, "on_each_pair's_order": {"agree": 1, "disagree": 0}, "mean_difference": 0.105, "mean_absolute_difference_as_percent_of_the_mean_size": 3.3, "mean_absolute_difference_in_changes_between_members_as_percent_of_their_mean_size": 6.7}, "rev-vdW-DF2 against r²SCAN+rVV10": {"on_each_member's_sign": {"agree": 2, "disagree": 0}, "on_each_pair's_order": {"agree": 1, "disagree": 0}, "mean_difference": -0.43, "mean_absolute_difference_as_percent_of_the_mean_size": 13.5, "mean_absolute_difference_in_changes_between_members_as_percent_of_their_mean_size": 7.6}, "ωB97M-V against r²SCAN+rVV10": {"on_each_member's_sign": {"agree": 2, "disagree": 0}, "on_each_pair's_order": {"agree": 1, "disagree": 0}, "mean_difference": 0.015, "mean_absolute_difference_as_percent_of_the_mean_size": 0.8, "mean_absolute_difference_in_changes_between_members_as_percent_of_their_mean_size": 4.8}, "RPBE against r²SCAN+rVV10": {"on_each_member's_sign": {"agree": 2, "disagree": 0}, "on_each_pair's_order": {"agree": 1, "disagree": 0}, "mean_difference": -1.2, "mean_absolute_difference_as_percent_of_the_mean_size": 37.8, "mean_absolute_difference_in_changes_between_members_as_percent_of_their_mean_size": 1.9}}}]}